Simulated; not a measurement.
{"step": "acac* → CH3C(O)CHC(CH2)O* + H*", "abbreviations": {"acac": "acetylacetonate, C5H7O2"}, "face": "Co(0001)", "about": "Part of a network of reactions for the thermal atomic layer deposition of Co on itself. The slab was cut from the crystal at rev-vdW-DF2's lattice (a = 2.478, c = 4.003 Å), and is 6.0 Å thick, with its lowest 50% of atoms held. It's a magnet in rev-vdW-DF2, with up to 1.7 μB on an atom, and the learned potentials that proposed its structures take no spin. In rev-vdW-DF2's tests of this slab with Cl, CO and an adatom, a finer k-mesh than the energies' moved an energy of adsorption by up to 0.02 eV (1.2%), a wider cell (where the site was the same) by 0.01 eV (0.7%), and more held layers by 0.02 eV (0.9%), where the percentages are of those energies' mean size. r²SCAN+rVV10 makes the clean slab a stronger magnet than rev-vdW-DF2 does (1.80 μB an atom against 1.67), and can stand apart on it: counted from CH₄ and H₂, it puts a C atom 0.67 eV higher, against at most 0.13 on the pure metals without spin.", "method": "Plane-wave PAW DFT in our DFT code. rev-vdW-DF2 made the structures and vibrations, from starts that learned potentials proposed, and r²SCAN+rVV10, optB88-vdW and RPBE are single points on those structures. optB88-vdW is close kin to rev-vdW-DF2, so their agreement shows little, and RPBE has no dispersion, so it binds large fragments too weakly. A star marks what is adsorbed. Each fragment is alone in its cell on a clean face, where a film that grows is crowded and rough. Energies are electronic, with no zero-point energy unless they say so. The slab is Co64, with its lowest 32 atoms held, in a cell of 0.85 nm² by 22.5 Å, with a dipole correction. Its k-mesh is 2×2 shifted for structures and 3×3 shifted for energies, which are extrapolated from a Gaussian smearing of 0.2 eV. Each energy had a search for lower electronic states. rev-vdW-DF2's also tested for a magnet, and the other methods have spin only where it found one. Wavenumbers are with the slab held still, so by the reduced mass the stretch of a bond to one of its atoms is too low, by up to about half where that atom is much the lighter. Reactants and products are each at their lowest found, and apart, from runs that aren't among those timed here. Atoms count as bonded within 1.22 times the sum of their covalent radii plus 0.1 Å, and hollows of different stacking aren't told apart.", "search": "The learned potential PET-MAD began 18 scans and 40 guesses with the bonds half made, and refined the lowest, which it also tried at 24 other places. Another learned potential climbed from 32 copies of the lowest tops. DFT tried 3 of the lowest paths, and a lower one may exist. Moves between sites and conformers are taken to be faster than the step. One calculator jumped between all these structures, which is the likely cause of any warning on its trajectory's energy.", "known_errors": ["Against 15 barriers of small molecules on Ru, Rh, Ir and NiAl, derived from measurements (three are those of functionals that match molecular beams, one of them RPBE), the mean absolute error was 0.41 eV (46% of the mean size) in rev-vdW-DF2, 0.50 (55%) in r²SCAN+rVV10, 0.35 (39%) in optB88-vdW and 0.16 (18%) in RPBE. On average rev-vdW-DF2 put the 7 from the gas 0.56 eV (77%) too low, the 5 splittings on the surface 0.29 eV (31%) too low and the 3 recombinations 0.28 eV (22%) too high. In rev-vdW-DF2, 29 differences between them of over 0.2 eV (0.87 on average) were 58% off, and 86% had the right sign. So rev-vdW-DF2 missed our pass mark (0.2 eV and 25%, with differences under 50% off and 85% right in sign). RPBE met it. Trends between faces are barely tested. No measured case had a halogen, a precursor or a large ligand, or was on Mo or a silicide.", "A random 162 steps were searched again on PET-MAD alone, about three times as hard and from another seed. In rev-vdW-DF2 its top was over 0.1 eV lower (about 14% of a typical barrier) in 24, and that much higher in 11. Only 10 of the lower ones were converged saddles that lead to the products, and those were at most 0.5 eV lower.", "As a test of the program alone, VASP made r²SCAN+rVV10 single points on the same structures for 1099 steps of smaller fragments without spin. Its barriers differed from our DFT code's by a mean 0.004 eV (0.6% of their mean size), and by at most 0.03."], "outcome": "The top is a saddle that was converged on DFT's forces, with a negative curvature along its mode. DFT relaxations from its two sides gave the structures before and after it. Those could stop at 0.05 eV/Å, so either may be a shelf and no true minimum.", "top_above_the_reactants_eV": {"rev-vdW-DF2": 0.85, "r²SCAN+rVV10": 0.93, "optB88-vdW": 0.94, "RPBE": 1.02, "range": "0.17 eV, 18% of their mean size (0.09 eV without RPBE)"}, "reaction_energy_eV": {"rev-vdW-DF2": -0.12, "r²SCAN+rVV10": -0.06, "optB88-vdW": 0.0, "RPBE": 0.15, "range": "0.27 eV, of values near zero (0.12 eV without RPBE)", "signs": "differ, but only by RPBE's"}, "rates": {"about": "By transition-state theory, at kT/h over the highest in free energy of the top and the two sides, with no tunnelling, diffusion or count of equivalent paths. Where two fragments meet, a constant is per site, and is to be multiplied by both coverages. The adsorbate's atoms vibrate harmonically on a rigid slab, with imaginary modes and those under 50 cm⁻¹ raised to that, which understates the entropy of what is loosely bound.", "°C": [200, 300, 400], "forward": {"rev-vdW-DF2_zero_point_change_to_the_top_eV": -0.16, "rev-vdW-DF2_prefactor_over_the_top_at_300_°C_per_s": "1.4e+13", "log10_rate_constant_per_s": {"rev-vdW-DF2": [5.8, 7.1, 8.1], "r²SCAN+rVV10": [4.9, 6.4, 7.5], "optB88-vdW": [4.8, 6.3, 7.4], "RPBE": [3.9, 5.6, 6.8], "range": [1.9, 1.5, 1.3], "range_without_RPBE": [1.0, 0.8, 0.7]}}, "backward": {"rev-vdW-DF2_zero_point_change_to_the_top_eV": -0.02, "rev-vdW-DF2_prefactor_over_the_top_at_300_°C_per_s": "3.2e+13", "log10_rate_constant_per_s": {"rev-vdW-DF2": [3.3, 5.2, 6.5], "r²SCAN+rVV10": [3.1, 5.0, 6.3], "optB88-vdW": [3.6, 5.4, 6.7], "RPBE": [4.3, 6.0, 7.2], "range": [1.2, 1.0, 0.9], "range_without_RPBE": [0.5, 0.4, 0.4]}}}, "in_rev-vdW-DF2": {"apart": {"acac*": "C to 1 Co (×2); O to 2 Co (×2); C to 2 Co", "CH3C(O)CHC(CH2)O*": "C to 2 Co; C to 1 Co (×3); O to 2 Co (×2)", "H*": "H to 3 Co"}, "along_the_path": {"before": {"eV_against_the_top_on_the_structures_mesh": -0.85, "parting_C10–H13_Å": 1.1, "bonded": "C to 1 Co (×2); O to 2 Co (×2); C to 2 Co"}, "top": {"eV_against_the_top_on_the_structures_mesh": 0.0, "parting_C10–H13_Å": 1.54, "bonded": "C to 1 Co (×4); O to 3 Co; H to 1 Co; O to 2 Co"}, "after": {"eV_against_the_top_on_the_structures_mesh": -0.91, "parting_C10–H13_Å": 3.08, "bonded": "C to 1 Co (×3); O to 2 Co (×2); C to 2 Co; H to 3 Co"}}, "at_the_top": {"bonds_to_the_slab_Å": {"C5–Co(s)": [2.08], "O6–Co(s)": [2.03, 2.08, 2.19], "C7–Co(s)": [2.11], "C9–Co(s)": [2.09], "C10–Co(s)": [2.16], "H13–Co(s)": [1.54], "O14–Co(s)": [1.95, 2.19]}, "own_bonds_Å": {"C1–C5": 1.5, "C5–O6": 1.35, "C5–C7": 1.46, "C7–C9": 1.45, "C9–C10": 1.49, "C9–O14": 1.35}, "bader_charge_e": -1.22, "bader_charges_e": {"C1": 0.03, "C5": 0.5, "O6": -1.08, "C7": -0.13, "C9": 0.51, "C10": -0.12, "O14": -1.05}, "work_function_eV": {"clean": 5.21, "with_it": 4.15}, "d_band_centre_of_the_bonded_atoms_when_clean_eV": -1.39, "moment_of_the_cell_μB": {"clean": 106.89, "with_it": 105.58}, "largest_move_of_a_slab_atom_Å": 0.19, "wavenumbers_cm-1": "992i 81 108 119 163 182 202 237 255 276 331 345 378 421 459 484 568 625 782 823 837 851 960 987 1050 1101 1106 1183 1241 1262 1346 1381 1393 1413 1418 1835 2913 2956 2990 3026 3035 3042", "structure_Å": "C1 0.00 0.00 3.08; H2 -0.29 0.39 4.07; H3 1.02 -0.39 3.15; H4 -0.68 -0.82 2.81; C5 -0.08 1.11 2.06; O6 -1.32 1.37 1.57; C7 0.96 2.13 2.03; H8 1.90 1.82 2.50; C9 0.77 3.55 1.87; C10 1.84 4.52 2.22; H11 1.42 5.31 2.87; H12 2.72 4.06 2.67; H13 2.44 5.68 1.41; O14 -0.48 4.04 1.70; Co(s) -0.15 0.55 0.07; Co(s) -2.67 0.58 0.04; Co(s) -1.46 2.83 0.16; Co(s) 1.15 2.68 0.01; Co(s) 2.28 4.86 0.13; Co(s) -0.25 4.94 -0.02"}}, "run_times": ["a search for a fragment's poses with the learned potential PET-MAD (78 atoms): 1,031 s on 16 vCPUs (Intel Xeon).", "a search for a step's saddles with the learned potential PET-MAD (78 atoms): 1,010 s on 16 vCPUs (AMD EPYC).", "rev-vdW-DF2 search for a saddle and its ends in our DFT code, with the learned potential PET-MAD choosing the steps, 2 runs (78 atoms): 1,134 to 2,509 s each on 16 vCPUs (Intel Xeon).", "rev-vdW-DF2 relaxation of a slab in our DFT code (64 atoms): 82 s on 16 vCPUs (Intel Xeon).", "rev-vdW-DF2 single point on a slab in our DFT code, with a search for lower electronic states, 3 runs (64 to 78 atoms): 138 to 294 s each on 16 vCPUs (AMD EPYC, Intel Xeon).", "r²SCAN+rVV10 single point on a slab in our DFT code, with a search for lower electronic states, 2 runs (64 to 78 atoms): 241 to 271 s each on 16 vCPUs (AMD EPYC).", "optB88-vdW single point on a slab in our DFT code, with a search for lower electronic states, 2 runs (64 to 78 atoms): 277 to 416 s each on 16 vCPUs (Intel Xeon).", "RPBE single point on a slab in our DFT code, with a search for lower electronic states, 2 runs (64 to 78 atoms): 124 to 356 s each on 16 vCPUs (AMD EPYC, Intel Xeon).", "searches for saddles and their ends with a learned potential, and not DFT (78 atoms): 22 s on one shared H100.", "rev-vdW-DF2 force constants of an adsorbate by finite differences in our DFT code, 3 runs (78 atoms): 415 to 1,667 s each on 16 vCPUs (AMD EPYC, Intel Xeon)."]}